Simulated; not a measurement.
{"formula": "SrLaCuTe2S", "space_group": "Cmcm", "property": "Seebeck coefficient against doping and temperature", "of": {"carriers": "electrons"}, "method": {"name": "Boltzmann equation at a constant relaxation time, on HSE06's bands with spin–orbit coupling, as our own script fitted them to its levels and r²SCAN's", "program": "The DFT code and BoltzTraP2 26.3.1", "known_error": "In our tests on 16 doped crystals with gaps under 1 eV in r²SCAN, it missed 66 measured coefficients by 20 μV/K in the median, and nine in ten by under 70. Our checks add no k-points between the lines that a note describes, so a value can occasionally be off by several times what they show, above all where many bands cross near an edge, as in a supercell."}, "notes": ["Each mass is that of one parabolic band with as many electrons and the same conductivity or Seebeck coefficient.", "The values without an axis are for grains of all orientations side by side.", "While one sign of carrier conducts, the coefficient depends on how the relaxation time changes with energy, and not on its length. The second set of values has scattering in proportion to the density of states, which in doped crystals missed measurements by more, nearly always falling short, and sometimes had the wrong sign.", "The highest power factor is sought among the dopings of 10¹⁷ to 10²¹ per cm³ that give the coefficient the carriers' own sign, and leave the Fermi level within 0.5 eV of the gap.", "Doping only moves the Fermi level in the static crystal's bands, which is crude at 10²¹ per cm³. Phonon drag and polarons are left out, and whether the crystal can be so doped or so heated isn't calculated.", "The remaining notes are on the crystal's structure and ground state.", "r²SCAN+rVV10 puts Cu's and Ag's filled d levels too high, so such a compound's gap is typically 0.6 to 1.1 eV too narrow, and can close.", "With spin–orbit coupling a gap in r²SCAN+rVV10 is usually too narrow, so it needn't be nearer the real one than the gap without."], "caution": "Some of these results are doubtful; see the notes after them.", "structure": {"cell": {"a": 4.302, "b": 14.271, "c": 10.925}, "sites": [["Sr", "4c", 0, 0.2812, 0.25], ["La", "4a", 0, 0, 0], ["Cu", "4c", 0, 0.5253, 0.25], ["Te", "8f", 0, 0.3481, 0.5747], ["S", "4c", 0, 0.9353, 0.25]], "relaxed_in": "r²SCAN+rVV10", "starting_structure": "a calculated one from the Open Quantum Materials Database"}, "values": {"net_doping_per_cm3": [1e+18, 1e+19, 1e+20, 1e+21], "seebeck_coefficient_microvolt_per_K": {"300 K": [-408, -217, -70, null], "600 K": [-498, -302, -127, null], "900 K": [-547, -356, -172, null]}, "seebeck_coefficient_with_scattering_by_density_of_states_microvolt_per_K": {"300 K": [-365, -176, -44, null], "600 K": [-450, -255, -85, null], "900 K": [-495, -302, -120, null]}, "seebeck_coefficient_by_axis_microvolt_per_K": {"a": {"300 K": [-408, -216, -71, null], "600 K": [-499, -303, -129, null], "900 K": [-549, -359, -176, null]}, "b": {"300 K": [-411, -219, -69, null], "600 K": [-497, -301, -123, null], "900 K": [-539, -349, -162, null]}, "c": {"300 K": [-406, -215, -70, null], "600 K": [-497, -301, -128, null], "900 K": [-551, -356, -174, null]}}, "conductivity_over_relaxation_time_1e18_per_ohm_m_s": {"300 K": [0.059, 0.58, 5.6, null], "600 K": [0.057, 0.56, 5.4, null], "900 K": [0.054, 0.54, 5.2, null]}, "conductivity_over_relaxation_time_by_axis_1e18_per_ohm_m_s": {"a": {"300 K": [0.093, 0.92, 8.8, null], "600 K": [0.09, 0.89, 8.6, null], "900 K": [0.087, 0.86, 8.4, null]}, "b": {"300 K": [0.047, 0.47, 4.6, null], "600 K": [0.046, 0.46, 4.4, null], "900 K": [0.044, 0.43, 4.1, null]}, "c": {"300 K": [0.035, 0.35, 3.3, null], "600 K": [0.034, 0.33, 3.2, null], "900 K": [0.032, 0.32, 3.1, null]}}, "undoped_seebeck_coefficient_microvolt_per_K": {"600 K": -43, "900 K": -72}, "undoped_seebeck_coefficient_with_scattering_by_density_of_states_microvolt_per_K": {"600 K": -152, "900 K": -227}, "undoped_seebeck_coefficient_by_axis_microvolt_per_K": {"a": {"600 K": 26, "900 K": -24}, "b": {"600 K": 6, "900 K": -1}, "c": {"600 K": -378, "900 K": -394}}, "undoped_conductivity_over_relaxation_time_1e18_per_ohm_m_s": {"600 K": 0.00011, "900 K": 0.0063}, "undoped_conductivity_over_relaxation_time_by_axis_1e18_per_ohm_m_s": {"a": {"600 K": 0.00018, "900 K": 0.011}, "b": {"600 K": 9e-05, "900 K": 0.0055}, "c": {"600 K": 5e-05, "900 K": 0.0028}}, "undoped_carriers_of_each_sign_per_cm3": {"600 K": 990000000000000.0, "900 K": 6.6e+16}, "fermi_level_above_the_conduction_band_bottom_eV": {"300 K": [-0.06, 0.01, 0.14, null], "600 K": [-0.17, -0.05, 0.13, null], "900 K": [-0.31, -0.12, 0.1, null]}, "conductivity_mass_in_electron_masses": {"300 K": [0.48, 0.48, 0.51, null], "600 K": [0.5, 0.5, 0.52, null], "900 K": [0.52, 0.52, 0.55, null]}, "seebeck_mass_in_electron_masses": {"300 K": [0.52, 0.51, 0.52, null], "600 K": [0.52, 0.52, 0.52, null], "900 K": [0.53, 0.53, 0.54, null]}, "highest_power_factor_over_relaxation_time_1e10_W_per_m_K2_s": {"300 K": 3.2, "600 K": 8.8, "900 K": 16}, "doping_at_that_power_factor_per_cm3": {"300 K": 3e+19, "600 K": 9e+19, "900 K": 2e+20}, "seebeck_coefficient_at_that_power_factor_microvolt_per_K": {"300 K": -133, "600 K": -137, "900 K": -134}, "gap_of_these_bands_eV": 1.07}, "ground_state": {"method": "r²SCAN+rVV10", "program": "dft", "energy_above_hull_meV_per_atom": 84, "magnetic_order": "none"}, "notes_on_the_results": {"notes": ["The bands are r²SCAN's, corrected by a fit to HSE06's own levels at 48 k-points. Near the edges the fit misses a point that is left out of it by about 6 meV, on average.", "The bands have a gap of 1.07 eV, against a gap of 0.84 eV in r²SCAN with spin–orbit coupling. HSE06 places f bands only roughly, so these results would be unreliable if the narrow f bands of La lay near a band edge, which this calculation doesn't tell.", "Within 0.3 eV of their bottom, the conduction bands have minima at the zone-boundary point k = (0, 1, 0) (one valley). Here k is in the reciprocal axes of the conventional cell. Valleys with a barrier of under 15 meV between them count as one. Where two bands cross, the interpolation can make the crossing look like a valley.", "The sums count the calculated bands' states within 1.2 eV of the band edges, with BoltzTraP2's limit on the Fermi function's argument (fd._FD_XMAX) set to 60. For the second set, our script finds the mean squared velocity at each energy in bins of 0.005 meV, on up to eight randomly shifted k-meshes.", "BoltzTraP2 interpolated the bands from 603 k-points that symmetry leaves distinct, and misses further points near the edges by about 1 meV. The crystal's lattice planes lie up to 10.9 Å apart, so each k-point near a band edge was put on a line of 16 across the zone, at right angles to those planes. As a check, the sums were repeated with lines of half as many, and with a Fourier series that is smoother from one line to the next, each time with other random shifts. That changes the given tables of Seebeck coefficients and conductivities by 1% or less, with a coefficient's size taken as at least 86 μV/K and at most 500.", "The undoped values hang on the gap, and the coefficient above all on the assumption that electrons and holes have the same relaxation time. At 600 and 900 K they hold only for a perfect crystal, since a real one's defects can outnumber so few carriers. At 300 K so few carriers cross the gap that they aren't given.", "A null Seebeck coefficient at one doping is where the Fermi level would lie over 0.5 eV beyond the gap, which wasn't calculated."]}, "run_times": {"this_property": ["r²SCAN single point, 2 runs (12 atoms): 11 s (48 k-points) and 13 s (108 k-points) on 4 vCPUs (AMD EPYC).", "r²SCAN single point with band energies (12 atoms, 48 k-points, bands at 53 k-points): 9 s on 16 vCPUs (AMD EPYC).", "r²SCAN single point with band energies (12 atoms, 48 k-points, bands at 21 k-points): 12 s on 4 vCPUs (AMD EPYC).", "r²SCAN+SOC single point with band energies, 4 runs (12 atoms, 48 k-points): from 11 s (bands at 6 k-points) to 76 s (bands at 66 k-points) on 16 vCPUs (Intel Xeon), summing to 3.1 min.", "Gaussian-process model of a hybrid's correction to the bands, 4 runs: 1 to 2 s each on 4 vCPUs (AMD EPYC), summing to 6 s.", "HSE06+SOC single point with band energies, 3 runs (12 atoms, 12 k-points, light settings): from 2.3 min to 3.2 min (both of those: bands at 12 k-points) on 32 vCPUs (Intel Xeon), summing to 7.9 min.", "r²SCAN+SOC single point with band energies, 5 runs (12 atoms, 48 k-points): from 1.7 min (bands at 92 k-points) to 2.3 min (bands at 93 k-points) on 16 vCPUs (Intel Xeon), summing to 9.9 min.", "BoltzTraP2, band interpolation and Boltzmann transport, 3 runs (12 atoms, 8 bands): from 10 s (321 irreducible k-points) to 15 s (603 irreducible k-points) on 4 vCPUs (AMD EPYC), summing to 37 s.", "BoltzTraP2, band interpolation and search for valleys (12 atoms, 8 bands, 147 irreducible k-points): 3 s on 4 vCPUs (AMD EPYC).", "Together these used 7.8 vCPU-hours."]}}